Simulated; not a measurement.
{"formula": "Sr4Sn3O10", "space_group": "I4/mmm", "property": "effective masses", "method": {"name": "r²SCAN without spin–orbit coupling or phonons, as the bare bands' conductivity masses, averaged over each edge's carriers at 300 K", "program": "The DFT code and BoltzTraP2 26.3.1", "known_error": "In our tests against HSE06 with spin–orbit coupling, r²SCAN's mean masses were 8% off for the electrons of 12 semiconductors and 13% off for the holes of nine, which were mostly too light."}, "notes": ["A carrier's mass is the harmonic mean over directions.", "The distance to the next band is the least at one k-point, among the states within 0.1 eV of the edge.", "Coordinates of k are in the reciprocal axes of the conventional cell.", "The remaining notes are on the crystal's structure and ground state.", "The gap in r²SCAN is typically 20 to 30% too narrow, by our tests."], "values": {"electron_mass_mₑ": 0.34, "electron_masses_by_direction_mₑ": {"in the ab plane": 0.29, "along c": 0.53}, "electron_density_of_states_mass_mₑ": 0.34, "effective_density_of_conduction_states_at_300_K_per_cm3": 5e+18, "conduction_bottom_at": "Γ", "distance_to_the_next_conduction_band_eV": 1.23, "hole_mass_mₑ": 2.4, "hole_masses_by_direction_mₑ": {"in the ab plane": 3.2, "along c": 1.7}, "hole_density_of_states_mass_mₑ": 3.5, "effective_density_of_valence_states_at_300_K_per_cm3": 1.6e+20, "valence_top_at": "zone-boundary point k = (0.5, 0.5, 0)", "distance_to_the_next_valence_band_eV": 0.0}, "structure": {"cell": {"a": 4.063, "c": 28.777}, "sites": [["Sr", "4e", 0, 0, 0.2963], ["Sr", "4e", 0, 0, 0.4304], ["Sn", "2a", 0, 0, 0], ["Sn", "4e", 0, 0, 0.1416], ["O", "4c", 0, 0.5, 0], ["O", "4e", 0, 0, 0.0706], ["O", "4e", 0, 0, 0.2127], ["O", "8g", 0, 0.5, 0.14]], "relaxed_in": "r²SCAN", "starting_structure": "a calculated one from the Open Quantum Materials Database"}, "ground_state": {"method": "r²SCAN", "program": "dft", "energy_above_hull_meV_per_atom": 20, "magnetic_order": "none"}, "run_times": {"this_property": ["r²SCAN single point with band energies (17 atoms, 49 k-points, bands at 30 k-points): 9 s on 4 vCPUs (AMD EPYC).", "r²SCAN single point with band energies, 5 runs (17 atoms, 49 k-points): from 8 s (bands at 139 k-points) to 25 s (bands at 320 k-points) on 16 vCPUs, summing to 74 s.", "BoltzTraP2, band interpolation and Boltzmann transport (17 atoms, 8 bands, 413 irreducible k-points): 12 s on 4 vCPUs (AMD EPYC).", "Together these used 21 vCPU-minutes."]}}